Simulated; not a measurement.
{"formula": "Ca5TaN5", "space_group": "Pbcm", "property": "electric field gradients and quadrupole couplings", "method": {"name": "r²SCAN", "program": "dft", "known_error": "In our tests on 74 crystals, 83 quadrupole couplings of various elements lay typically 10% from the measured ones, and within 25% four times in five, though small ones can be far off."}, "notes": ["The gradients are for atoms at rest. Vzz is the tensor's principal value of largest size. A coupling is the size of eQVzz/h, for the isotope's tabulated quadrupole moment Q (Stone, IAEA, INDC(NDS)-0833, 2021). A site's number counts its element's sites in the structure's order.", "Spin–orbit coupling is left out, which can move the gradients at and beside Ta. In our tests it moved some heavy elements' by next to nothing, and Bi's in Bi₂Se₃ by over half.", "The remaining notes are on the crystal's structure and ground state.", "The gap in r²SCAN is typically 20 to 30% too narrow, by our tests."], "caution": "Some of these results are doubtful; see the notes after them.", "structure": {"cell": {"a": 6.134, "b": 16.931, "c": 6.88}, "sites": [["Ca", "4c", 0.0287, 0.25, 0], ["Ca", "4d", 0.177, 0.0806, 0.25], ["Ca", "4d", 0.4966, 0.2351, 0.25], ["Ca", "8e", 0.3099, 0.5798, 0.0059], ["Ta", "4d", 0.2601, 0.4066, 0.25], ["N", "4d", 0.0403, 0.9431, 0.25], ["N", "4d", 0.1517, 0.676, 0.25], ["N", "4d", 0.4635, 0.4935, 0.25], ["N", "8e", 0.3423, 0.1569, 0.5221]], "relaxed_in": "r²SCAN", "starting_structure": "a guess, made by putting other elements into another crystal's structure, and relaxing or resizing it with learned potentials"}, "values": {"sites": {"Ca1": {"Vzz_1e21_V_per_m2": 6.57, "asymmetry": 0.64, "isotope": "43Ca", "quadrupole_coupling_size_MHz": 6.48, "highest_NQR_line_MHz": 1.33}, "Ca2": {"Vzz_1e21_V_per_m2": -2.72, "asymmetry": 0.92, "isotope": "43Ca", "quadrupole_coupling_size_MHz": 2.69, "highest_NQR_line_MHz": 0.523}, "Ca3": {"Vzz_1e21_V_per_m2": 3.89, "asymmetry": 0.61, "isotope": "43Ca", "quadrupole_coupling_size_MHz": 3.83, "highest_NQR_line_MHz": 0.79}, "Ca4": {"Vzz_1e21_V_per_m2": 3.82, "asymmetry": 0.48, "isotope": "43Ca", "quadrupole_coupling_size_MHz": 3.77, "highest_NQR_line_MHz": 0.788}, "Ta": {"Vzz_1e21_V_per_m2": -17.4, "asymmetry": 0.17, "isotope": "181Ta", "quadrupole_coupling_size_MHz": 1331, "highest_NQR_line_MHz": 285}, "N1": {"Vzz_1e21_V_per_m2": -4.29, "asymmetry": 0.22, "Vzz_axis": "towards a neighbouring Ta", "isotope": "14N", "quadrupole_coupling_size_MHz": 2.12, "highest_NQR_line_MHz": 1.71}, "N2": {"Vzz_1e21_V_per_m2": 1.39, "asymmetry": 0.98, "isotope": "14N", "quadrupole_coupling_size_MHz": 0.688, "highest_NQR_line_MHz": 0.685}, "N3": {"Vzz_1e21_V_per_m2": -1.51, "asymmetry": 0.14, "Vzz_axis": "at 23° to its shortest bond (to Ta)", "isotope": "14N", "quadrupole_coupling_size_MHz": 0.744, "highest_NQR_line_MHz": 0.583}, "N4": {"Vzz_1e21_V_per_m2": -1.8, "asymmetry": 0.22, "Vzz_axis": "at 17° to its shortest bond (to Ta)", "isotope": "14N", "quadrupole_coupling_size_MHz": 0.889, "highest_NQR_line_MHz": 0.716}}}, "ground_state": {"method": "r²SCAN", "program": "dft", "energy_above_hull_meV_per_atom": 0, "magnetic_order": "none"}, "notes_on_the_results": {"notes": ["By Löwdin's projections, N1's p orbital along the axis of Vzz holds 1.47 electrons, and the two across it 1.41 each on average; N3's p orbital along the axis of Vzz holds 1.44 electrons, and the two across it 1.42 each on average; N4's p orbital along the axis of Vzz holds 1.44 electrons, and the two across it 1.43 each on average. These counts move charge from anions to cations, so they compare only between sites with like neighbours, and to about 0.03 electron. In our tests an imbalance of under 0.2 electron followed the gradient poorly.", "Where the asymmetry is near 1, Vzz's sign and axis say little."]}, "run_times": {"this_property": ["r²SCAN single point with electric field gradients (44 atoms, 60 k-points): 21 s on 16 vCPUs (AMD EPYC).", "r²SCAN single point (44 atoms, 60 k-points): 38 s on 16 vCPUs (AMD EPYC).", "Together these used 16 vCPU-minutes."]}}